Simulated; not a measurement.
{"formula": "Mn4O(PO4)2", "space_group": "P2_1/c", "property": "effective masses", "method": {"name": "r²SCAN+U without spin–orbit coupling or phonons, as the bare bands' conductivity masses, averaged over each edge's carriers at 300 K", "program": "The DFT code and BoltzTraP2 26.3.1"}, "notes": ["A carrier's mass is the harmonic mean over directions.", "The distance to the next band is the least at one k-point, among the states within 0.1 eV of the edge.", "The moments are held in their order, which a real crystal may have lost at 300 K. Another order, even of nearly the same energy, can halve or double a heavy mass.", "Values are capped at 50 mₑ. A heavier mass is only rough, and the interpolation's noise can make it far too light.", "These masses can depend strongly on the U, and with the same U two codes differed by a quarter in one of our tests. Real carriers in such a crystal may hop as small polarons, which are left out.", "Coordinates of k are in the reciprocal axes of the conventional cell.", "The remaining notes are on the crystal's structure and ground state.", "In our tests on oxides of divalent Mn or Ni, the gap in r²SCAN with a U was mostly too narrow, by up to 1.8 eV.", "r²SCAN+U can choose the wrong magnetic order, or give one to a crystal that really has none."], "caution": "Some of these results are doubtful; see the notes after them.", "values": {"electron_mass_mₑ": 0.5, "electron_masses_by_direction_mₑ": {"along b": 0.48, "at 21° from the normal to the bc plane": 0.5, "at 10° from [10−1]": 0.52}, "electron_density_of_states_mass_mₑ": 0.49, "effective_density_of_conduction_states_at_300_K_per_cm3": 8.6e+18, "conduction_bottom_at": "Γ", "distance_to_the_next_conduction_band_of_its_spin_eV": 0.93, "hole_mass_mₑ": 5.4, "hole_masses_by_direction_mₑ": {"along a": 2.4, "along b": 7.9, "normal to the ab plane": "over 50"}, "hole_density_of_states_mass_mₑ": 6.3, "effective_density_of_valence_states_at_300_K_per_cm3": 4e+20, "valence_top_at": "zone-boundary point k = (0.5, 0, 0)", "distance_to_the_next_valence_band_of_its_spin_eV": 0.0}, "structure": {"cell": {"a": 6.669, "b": 11.528, "c": 9.533, "beta": 103.39}, "sites": [["Mn", "4e", 0.029, 0.1311, 0.3203], ["Mn", "4e", 0.266, 0.1175, 0.7463], ["Mn", "4e", 0.3151, 0.6034, 0.4626], ["Mn", "4e", 0.4578, 0.6036, 0.118], ["P", "4e", 0.2063, 0.1732, 0.0741], ["P", "4e", 0.2594, 0.6301, 0.8111], ["O", "4e", 0.0075, 0.1111, 0.0819], ["O", "4e", 0.0404, 0.6694, 0.7419], ["O", "4e", 0.1752, 0.2023, 0.5152], ["O", "4e", 0.2556, 0.5587, 0.2328], ["O", "4e", 0.2688, 0.5089, 0.8868], ["O", "4e", 0.3202, 0.1929, 0.235], ["O", "4e", 0.3359, 0.0984, 0.9926], ["O", "4e", 0.3586, 0.7127, 0.9368], ["O", "4e", 0.3904, 0.6241, 0.6978]], "relaxed_in": "r²SCAN+U (U = 1.7 eV on Mn)", "starting_structure": "a calculated one from the Materials Project"}, "ground_state": {"method": "r²SCAN+U", "program": "dft", "energy_above_hull_meV_per_atom": 0, "magnetic_order": "antiferromagnetic"}, "notes_on_the_results": {"notes": ["Holes, whose edge lies at the zone-boundary point k = (0.5, 0, 0): 2.38 mₑ along a, 7.87 along b and 140 normal to the ab plane, with a harmonic mean of 5.42. Their density-of-states mass, with all bands and valleys, is 6.34 mₑ. At the edge's own wavevector, the next band of its spin lies 0.12 eV lower. Among the states within 0.1 eV of the edge, that vertical distance falls to zero."], "on_the_method": {"known_error": "We have no test on magnets or on bands as narrow as its holes', whose masses depend strongly on the functional and the U, and whose real carriers often hop as small polarons."}}, "run_times": {"this_property": ["r²SCAN+U single point with band energies, 8 runs (60 atoms, 60 k-points, spin-polarised): from 2.5 min (bands at 1 k-point) to 14 min (bands at 160 k-points) on 16 vCPUs, summing to 70 min.", "BoltzTraP2, band interpolation and Boltzmann transport (60 atoms, 14 bands, 387 irreducible k-points): 5 s on 4 vCPUs (AMD EPYC).", "Together these used 19 vCPU-hours."]}}